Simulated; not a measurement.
{"series": "Guests put into the same voids of amorphous Pd₈₀Si₂₀, in which only the guest changes", "guest": "Ru", "host": "amorphous Pd₈₀Si₂₀", "what": "One extra Ru atom, put in turn into each cell's roomiest void and the roomiest that lies 4.5 Å or more from that, and the lowest way that was found out of the place in which it comes to rest. That can be the site of a host atom, which it has pushed away. These are single hops, often uphill or with neighbours moving too, and not a path across the film.", "method": "Plane-wave PAW DFT in our DFT code, in neutral cells at the host's own lattice, with a Gaussian smearing of 0.1 eV and no vibrational terms. r²SCAN relaxed the atoms to about 0.025 eV/Å, and ran climbing-image elastic bands to 0.06, at the one k-point (¼, ¼, ¼) and without the program's default test that a top has only one unstable direction. Its energies are single points with a search for lower electronic states, on a shifted 2×2×2 mesh, with a smooth cutoff centred on 510 eV, and are extrapolated to no smearing. PBEsol and RPBE have the same structures, scaled to the host's volume in that functional, with no relaxation or search of their own, so a very low barrier can come out negative. They start from r²SCAN's state, or for a foreign guest from V to Ni afresh, with a moment on it.", "search": "The learned potential PET-MAD-S 1.6 let the guest fall, up to six times, to any lower state that it found within 2 Å or behind a barrier under 0.3 eV. It then pulled it in up to 16 directions until it rested in a well 2 Å or more away, and relaxed up to six of those paths. r²SCAN ran up to four of the lowest. From r²SCAN's start, another learned potential then made bands to up to 32 points around the guest, and r²SCAN ran up to three of the lowest. Where r²SCAN met a lower start, both searches proposed again from there, for up to six rounds in all. r²SCAN's lowest band from the last start that moves the guest 1.8 Å or more is given, with any that ends in a well preferred.", "definitions": "The solution energy is the cell's with the guest, less the host's and that of an atom of the guest's element. Where the host relaxed to a lower state once the guest was taken out, that state is the reference (host_settled_by_eV). The barrier is the path's top over its start, and the top over the element is the sum of those two. Any settling of the glass along the path counts in its top and end. An element's reference is its crystal, relaxed in each functional: hexagonal close-packed Ru. A rate is (kT/h) exp(−barrier/kT), with that prefactor assumed, for a guest that is already at the start. It ignores the hop back, and so is no rate of diffusion. Neighbours lie within 0.45 Å of the sum of the two covalent radii. Charges and volumes are Bader's, and are null where the program warned of unstable basins at or beside the guest, and for Be, whose charges proved erratic. Moments are Hirshfeld's, and in a host that is otherwise no magnet a small one on the cell alone may be an artefact. atoms_near lists those within 3.6 Å of the guest, by their x, y and z from it in Å. band is at the one k-point, and gives each image's distance of the guest from its start in Å, and its energy in eV. Of the other bands, an unfinished one was usually stopped as too high, so its top is no saddle, and one to no well ends under 0.05 eV below its top. band's_warnings are the program's own codes. estimated_change_at_a_relaxed_volume_eV comes from the pressures and the bulk modulus, and isn't included in any value.", "lab_check": "This missed its check. In 16 scored cases in Pd–Cu–Si and Fe–Ni–B glasses, the main method's mean barrier was on average 58% from the measured activation energy of diffusion (as tabulated by Faupel et al., Rev. Mod. Phys., 2003), and too low in all, where our mark was 25%. So these single hops' barriers and rates shouldn't be taken for those of long-range diffusion. Changes between guests in one glass were off by a mean of 0.84 eV, or 95% of their measured size, and 29 of the 45 over 0.3 eV had the right sign. No solution energy was checked.", "known_errors": "Sites differ, so in nitrides and carbides a case's mean solution energy has a standard error of about 0.24 eV (34% of its typical size), and its mean barrier one of 0.23 eV (18%). In other hosts those are 0.16 eV (26%) and 0.18 eV (16%). A missed path leaves a barrier too high, and a missed site leaves a solution energy too high and usually its barrier too low. A settling of the glass that no run exposed counts as binding, and leaves a solution energy too low. The later rounds of the search lowered the first round's top by over 0.1 eV in 161 of 791 voids. In 5% of hops the motion across the top is chiefly the host's, so the barrier of the guest's own step may differ. In 15 cases, a search twice as hard from another seed moved 90 solution energies by a mean of 0.24 eV (31% of their mean size): 22 down and 14 up by over 0.1 eV, and at worst by 2.0. It moved 88 barriers by a mean of 0.29 eV (22% of their mean size): 22 down and 24 up by over 0.1 eV, and at worst by 2.5. It moved those 15 cases' mean barriers by a mean of 0.16 eV (12% of their mean size). Going from the one k-point to the mesh moved 1309 barriers of voids and vacancies by a mean of 0.05 eV (5% of their mean size), and a 3×3×3 mesh then moved 16 voids' barriers by a mean of 0.02 eV (1% of their mean size). VASP's r²SCAN, on the same structures, differed from 23 barriers by a mean of 0.005 eV (0.5% of their mean size). The test of a top's order left 13 voids' barriers unchanged, 12 of them in metallic glasses. Three more, in trial cells of nitrides, gave no comparison, as the repeat found a lower start. No larger cell was tried.", "the_host": {"cells": "3 periodic cells with no surface, chosen from four or five for a low energy and no strong Bragg peak, though so small a cell can be partly ordered or demixed. Learned potentials quenched them from the melt (NEP89, under 1 GPa, at about 2 and 8 K/ps). The learned PET-MAD-S 1.6 annealed each briefly and kept whichever of 490 or more local disturbances, swaps of unlike atoms among them, lowered it, and r²SCAN relaxed it to about zero stress. Such a glass can still settle further, and a deposited film can be more porous, less pure or crystalline.", "atoms_in_a_cell": {"Pd": 80, "Si": 20}, "in_r²SCAN_without_spin": {"density_g_cm3": 10.2, "one_cell's_rough_bulk_modulus_GPa": 170, "states_at_the_Fermi_level_per_eV_and_atom": 0.42, "mean_Bader_charges_e": {"Pd": -0.27, "Si": 1.08}}}, "over_the_voids": {"solution_energy_eV": {"count": 6, "mean": {"r²SCAN": 1.6, "PBEsol": 1.57, "RPBE": 1.49}, "r²SCAN's_range": [1.15, 2.19], "r²SCAN's_standard_error": 0.16, "methods'_agreement_beyond_0.05_eV": {"on_each_member's_sign": {"agree": 6, "disagree": 0}, "on_each_pair's_order": {"agree": 14, "disagree": 0, "too_close_to_tell": 1}}}, "barrier_eV": {"count": 6, "mean": {"r²SCAN": 1.0, "PBEsol": 1.08, "RPBE": 0.93}, "r²SCAN's_range": [1.54], "r²SCAN's_standard_error": 0.14, "methods'_agreement_beyond_0.05_eV": {"on_each_member's_sign": {"agree": 6, "disagree": 0}, "on_each_pair's_order": {"agree": 12, "disagree": 0, "too_close_to_tell": 3}}}, "top_over_the_element_eV": {"count": 6, "mean": {"r²SCAN": 2.6, "PBEsol": 2.65, "RPBE": 2.43}, "r²SCAN's_range": [2.26, 2.92], "r²SCAN's_standard_error": 0.11, "methods'_agreement_beyond_0.05_eV": {"on_each_member's_sign": {"agree": 6, "disagree": 0}, "on_each_pair's_order": {"agree": 13, "disagree": 1, "too_close_to_tell": 1}}}}, "voids": [{"cell": 1, "took_the_site_of_a_host_atom": "Pd", "doubts": ["Some of these results are doubtful; see the notes after them."], "solution_energy_eV": {"r²SCAN": 1.15, "PBEsol": 1.11, "RPBE": 1.1}, "barrier_eV": {"r²SCAN": 1.54, "PBEsol": 1.66, "RPBE": 1.41}, "top_over_the_element_eV": {"r²SCAN": 2.69, "PBEsol": 2.78, "RPBE": 2.52}, "end_over_start_eV": {"r²SCAN": 0.97, "PBEsol": 1.07, "RPBE": 0.87}, "log10_of_the_hop's_rate_per_s": {"100 °C": {"r²SCAN": -7.9, "PBEsol": -9.6, "RPBE": -6.2, "spread": 3.4}, "400 °C": {"r²SCAN": 1.6, "PBEsol": 0.7, "RPBE": 2.6, "spread": 1.9}}, "in_r²SCAN": {"start's_distance_from_the_void_Å": 2.2, "at_the_start": {"neighbours": {"Pd": {"count": 9, "shortest_Å": 2.67, "mean_Å": 2.84}, "Si": {"count": 2, "shortest_Å": 2.32, "mean_Å": 2.34}}, "charge_e": -0.34, "volume_Å³": 16.6, "moment_μB": 0.0, "atoms_near": "Si 1.32 -0.55 -1.83; Si -0.21 -1.91 1.35; Pd -1.92 1.51 -1.07; Pd -2.49 -0.24 0.92; Pd 1.60 1.72 1.28; Pd -1.99 -1.29 -1.52; Pd 1.37 2.00 -1.46; Pd 2.10 -1.91 0.21; Pd -0.29 -0.02 2.87; Pd -1.02 2.28 1.55; Pd -0.34 0.60 -3.14; Pd 0.23 -2.92 -1.73; Pd 3.34 0.31 -0.66"}, "host_atoms_displaced_over_1_Å_at_the_start": {"Pd": 5, "Si": 1}, "rise_in_the_cell's_pressure_on_insertion_GPa": 1.48, "estimated_change_at_a_relaxed_volume_eV": {"solution_energy": -0.06, "barrier": -0.08}, "at_the_top": {"neighbours": {"Pd": {"count": 9, "shortest_Å": 2.52, "mean_Å": 2.8}, "Si": {"count": 3, "shortest_Å": 2.29, "mean_Å": 2.49}}, "charge_e": -0.27, "volume_Å³": 15.5, "moment_μB": 0.0}, "moving_most_across_the_top": "Pd, 7.7 Å from the guest", "at_the_end": {"neighbours": {"Pd": {"count": 9, "shortest_Å": 2.59, "mean_Å": 2.81}, "Si": {"count": 3, "shortest_Å": 2.37, "mean_Å": 2.42}}, "charge_e": -0.33, "volume_Å³": 15.4, "moment_μB": 0.0}, "jump_Å": 2.2, "neighbours_left_behind": 4, "other_atoms_that_moved_over_1_Å": ["Pd 2.1", "Pd 1.8", "Pd 1.8", "Pd 1.7", "Pd 1.6", "Pd 1.5", "Pd 1.4", "Pd 1.2", "Si 1.2", "Si 1.1", "Pd 1.1", "Pd 1.1"], "band": [[0.0, 0.0], [0.5, 0.42], [1.2, 1.32], [1.4, 1.45], [1.5, 1.33], [1.7, 1.03], [1.8, 0.59], [1.9, 0.67], [2.1, 0.76], [2.1, 0.99], [2.2, 1.1]], "band's_warnings": ["neb_end_point"], "other_bands'_tops_eV": ["1.57 (unfinished)", "1.57 (unfinished)", "1.76 (unfinished)", "1.88 (unfinished)", "2.35 (unfinished)", "2.45 (unfinished)"], "moved_with_spin": false, "rise_in_the_cell's_pressure_from_start_to_top_GPa": 0.79}, "notes_on_the_results": {"doubts": ["The motion across the top is chiefly that of other atoms, so the barrier of the hopping atom's own step may differ."]}}, {"cell": 1, "doubts": ["Some of these results are doubtful; see the notes after them."], "solution_energy_eV": {"r²SCAN": 1.18, "PBEsol": 1.13, "RPBE": 1.11}, "barrier_eV": {"r²SCAN": 1.17, "PBEsol": 1.19, "RPBE": 1.13}, "top_over_the_element_eV": {"r²SCAN": 2.35, "PBEsol": 2.32, "RPBE": 2.24}, "end_over_start_eV": {"PBEsol": 0.64, "RPBE": 0.58}, "log10_of_the_hop's_rate_per_s": {"100 °C": {"r²SCAN": -3.0, "PBEsol": -3.2, "RPBE": -2.4, "spread": 0.8}, "400 °C": {"r²SCAN": 4.4, "PBEsol": 4.3, "RPBE": 4.7, "spread": 0.4}}, "in_r²SCAN": {"start's_distance_from_the_void_Å": 0.9, "at_the_start": {"neighbours": {"Pd": {"count": 9, "shortest_Å": 2.58, "mean_Å": 2.74}, "Si": {"count": 2, "shortest_Å": 2.3, "mean_Å": 2.38}}, "charge_e": -0.23, "volume_Å³": 15.5, "moment_μB": 0.0, "atoms_near": "Si -2.13 0.01 0.87; Si 1.35 -0.93 1.82; Pd 0.67 -2.49 0.18; Pd 1.39 2.02 -0.99; Pd 1.50 1.42 1.65; Pd 0.93 -0.83 -2.37; Pd -1.62 2.24 0.09; Pd -1.76 -1.73 -1.30; Pd -1.29 0.74 -2.43; Pd -0.99 -1.42 2.27; Pd 2.77 -0.53 -0.43; Si -0.50 2.84 -2.07"}, "host_atoms_displaced_over_1_Å_at_the_start": {"Pd": 1, "Si": 1}, "rise_in_the_cell's_pressure_on_insertion_GPa": 1.49, "estimated_change_at_a_relaxed_volume_eV": {"solution_energy": -0.06, "barrier": -0.03}, "at_the_top": {"neighbours": {"Pd": {"count": 9, "shortest_Å": 2.5, "mean_Å": 2.72}, "Si": {"count": 1, "shortest_Å": 2.28, "mean_Å": 2.28}}, "charge_e": -0.04, "volume_Å³": 15.5, "moment_μB": 1.5, "cell's_moment_μB": 2.1, "moment's_size_in_each_method_μB": {"r²SCAN": 1.5, "PBEsol": 0.4, "RPBE": 1.1}, "atoms_near": "Si -1.58 0.41 1.59; Pd 1.59 -1.87 0.43; Pd -0.80 2.50 0.24; Pd -0.50 1.21 -2.29; Pd -1.08 -1.50 -1.91; Pd 1.87 1.16 1.58; Pd -0.27 -1.40 2.38; Pd -2.69 0.56 -0.58; Pd 1.62 -0.56 -2.27; Pd 1.88 2.11 -0.90; Pd -0.92 -3.28 0.25; Pd -2.80 -1.60 1.29; Si 2.25 -0.90 2.57"}, "moving_most_across_the_top": "the guest", "at_the_end": {"neighbours": {"Pd": {"count": 9, "shortest_Å": 2.53, "mean_Å": 2.77}, "Si": {"count": 2, "shortest_Å": 2.32, "mean_Å": 2.33}}, "charge_e": -0.39, "volume_Å³": 15.8, "moment_μB": 0.0}, "jump_Å": 2.78, "neighbours_left_behind": 7, "other_atoms_that_moved_over_1_Å": ["Pd 2.2", "Pd 1.9", "Pd 1.0"], "band": [[0.0, 0.0], [0.2, 0.15], [0.5, 0.71], [0.8], [1.2, 0.91], [1.4, 0.9], [1.5, 0.92], [2.0, 0.94], [2.3, 0.85], [2.6, 0.72], [2.8, 0.59]], "other_bands'_tops_eV": ["1.05", "1.78", "1.41 (unfinished)", "1.45 (unfinished)", "1.84 (unfinished)"], "moved_with_spin": false, "rise_in_the_cell's_pressure_from_start_to_top_GPa": 0.3}, "notes_on_the_results": {"doubts": ["The single points' electronic states put r²SCAN's barrier about 0.1 eV lower than those in which the atoms were moved."]}}, {"cell": 2, "doubts": ["Some of these results are doubtful; see the notes after them."], "solution_energy_eV": {"r²SCAN": 1.63, "PBEsol": 1.63, "RPBE": 1.51}, "end_over_start_eV": {"PBEsol": 0.65, "RPBE": 0.44}, "log10_of_the_hop's_rate_per_s": {"100 °C": {"r²SCAN": 4.4, "PBEsol": 2.5, "RPBE": 3.9, "spread": 1.9}, "400 °C": {"r²SCAN": 8.5, "PBEsol": 7.4, "RPBE": 8.2, "spread": 1.1}}, "in_r²SCAN": {"start's_distance_from_the_void_Å": 0.5, "at_the_start": {"neighbours": {"Pd": {"count": 9, "shortest_Å": 2.55, "mean_Å": 2.72}, "Si": {"count": 2, "shortest_Å": 2.34, "mean_Å": 2.35}}, "charge_e": -0.28, "volume_Å³": 15.0, "moment_μB": 0.5, "cell's_moment_μB": 0.7, "moment's_size_in_each_method_μB": {"r²SCAN": 0.5, "PBEsol": 0.0, "RPBE": 0.0}, "atoms_near": "Si 1.15 1.91 -0.70; Si 0.34 -1.33 -1.93; Pd -1.44 1.48 -1.50; Pd -0.38 -2.55 0.21; Pd -0.52 2.27 1.12; Pd 2.30 -1.15 -0.42; Pd -0.59 -0.04 2.62; Pd 1.99 0.89 1.58; Pd -2.11 -1.14 -1.37; Pd -2.71 0.23 0.97; Pd 1.64 0.54 -2.65; Pd 1.49 -2.03 2.29"}, "host_atoms_displaced_over_1_Å_at_the_start": {}, "rise_in_the_cell's_pressure_on_insertion_GPa": 1.78, "estimated_change_at_a_relaxed_volume_eV": {"solution_energy": -0.09, "barrier": -0.04}, "at_the_top": {"neighbours": {"Pd": {"count": 10, "shortest_Å": 2.54, "mean_Å": 2.78}, "Si": {"count": 3, "shortest_Å": 2.86, "mean_Å": 2.89}}, "charge_e": 0.3, "volume_Å³": 14.8, "moment_μB": 1.8, "cell's_moment_μB": 2.2, "moment's_size_in_each_method_μB": {"r²SCAN": 1.8, "PBEsol": 0.5, "RPBE": 1.3}}, "moving_most_across_the_top": "the guest", "at_the_end": {"neighbours": {"Pd": {"count": 9, "shortest_Å": 2.56, "mean_Å": 2.75}, "Si": {"count": 2, "shortest_Å": 2.34, "mean_Å": 2.38}}, "charge_e": -0.24, "volume_Å³": 15.4, "moment_μB": 0.4, "cell's_moment_μB": 0.6, "moment's_size_in_each_method_μB": {"r²SCAN": 0.4, "PBEsol": 0.0, "RPBE": 0.0}}, "jump_Å": 2.26, "neighbours_left_behind": 5, "other_atoms_that_moved_over_1_Å": ["Pd 2.0", "Pd 2.0", "Pd 1.8", "Si 1.5", "Pd 1.3", "Pd 1.2", "Pd 1.1"], "band": [[0.0, 0.0], [0.2, 0.18], [0.4, 0.19], [1.1], [1.6, 0.57], [1.9, 0.56], [2.3, 0.48]], "other_bands'_tops_eV": ["0.82", "1.33", "1.21 (unfinished)", "1.21 (unfinished)", "1.24 (unfinished)"], "moved_with_spin": false, "rise_in_the_cell's_pressure_from_start_to_top_GPa": 0.34}, "notes_on_the_results": {"doubts": ["The single points' electronic states put r²SCAN's barrier about 0.2 eV lower than those in which the atoms were moved."]}}, {"cell": 2, "doubts": ["Some of these results are doubtful; see the notes after them."], "solution_energy_eV": {"r²SCAN": 2.19, "PBEsol": 2.16, "RPBE": 2.03}, "barrier_eV": {"r²SCAN": 0.66, "PBEsol": 0.73, "RPBE": 0.59}, "top_over_the_element_eV": {"r²SCAN": 2.86, "PBEsol": 2.89, "RPBE": 2.62}, "end_over_start_eV": {"r²SCAN": 0.41, "PBEsol": 0.46, "RPBE": 0.36}, "log10_of_the_hop's_rate_per_s": {"100 °C": {"r²SCAN": 3.9, "PBEsol": 3.1, "RPBE": 4.9, "spread": 1.8}, "400 °C": {"r²SCAN": 8.2, "PBEsol": 7.7, "RPBE": 8.7, "spread": 1.0}}, "in_r²SCAN": {"start's_distance_from_the_void_Å": 1.0, "at_the_start": {"neighbours": {"Pd": {"count": 10, "shortest_Å": 2.61, "mean_Å": 2.83}, "Si": {"count": 2, "shortest_Å": 2.4, "mean_Å": 2.41}}, "charge_e": -0.09, "volume_Å³": 15.6, "moment_μB": 0.5, "cell's_moment_μB": 0.8, "moment's_size_in_each_method_μB": {"r²SCAN": 0.5, "PBEsol": 0.0, "RPBE": 0.0}}, "host_atoms_displaced_over_1_Å_at_the_start": {"Pd": 1, "Si": 1}, "rise_in_the_cell's_pressure_on_insertion_GPa": 1.96, "estimated_change_at_a_relaxed_volume_eV": {"solution_energy": -0.11, "barrier": -0.05}, "at_the_top": {"neighbours": {"Pd": {"count": 9, "shortest_Å": 2.53, "mean_Å": 2.68}, "Si": {"count": 1, "shortest_Å": 2.36, "mean_Å": 2.36}}, "charge_e": 0.07, "volume_Å³": 14.7, "moment_μB": 1.3, "cell's_moment_μB": 2.1, "moment's_size_in_each_method_μB": {"r²SCAN": 1.3, "PBEsol": 0.0, "RPBE": 0.5}, "atoms_near": "Si 0.56 -1.30 1.89; Pd 2.49 0.34 0.23; Pd -0.71 0.22 -2.43; Pd 0.41 1.26 2.20; Pd -2.29 1.17 -0.22; Pd 1.28 -1.56 -1.62; Pd 0.06 2.48 -0.94; Pd -0.47 -2.62 0.23; Pd -1.76 -0.53 2.04; Pd -2.59 -1.48 -1.34; Pd 1.92 1.01 -2.49"}, "moving_most_across_the_top": "Si, 4.9 Å from the guest", "at_the_end": {"neighbours": {"Pd": {"count": 9, "shortest_Å": 2.56, "mean_Å": 2.72}, "Si": {"count": 1, "shortest_Å": 2.35, "mean_Å": 2.35}}, "charge_e": 0.02, "volume_Å³": 15.6, "moment_μB": 1.4, "cell's_moment_μB": 2.0, "moment's_size_in_each_method_μB": {"r²SCAN": 1.4, "PBEsol": 0.0, "RPBE": 0.9}}, "jump_Å": 2.32, "neighbours_left_behind": 5, "other_atoms_that_moved_over_1_Å": ["Si 2.1", "Pd 2.1", "Pd 1.8", "Pd 1.7"], "band": [[0.0, 0.0], [0.2, 0.18], [0.7, 0.5], [1.1, 0.55], [1.2, 0.51], [1.4, 0.59], [1.4, 0.35], [1.4, -0.11], [1.7, 0.26], [2.1, 0.58], [2.3, 0.5]], "band's_warnings": ["neb_end_point"], "other_bands'_tops_eV": ["0.82", "1.08", "1.54 (unfinished)", "1.65 (unfinished)"], "moved_with_spin": false, "rise_in_the_cell's_pressure_from_start_to_top_GPa": 0.39}, "notes_on_the_results": {"doubts": ["The guest's searched moment is over 1 μB from its moment under the settings in which the atoms were moved.", "The motion across the top is chiefly that of other atoms, so the barrier of the hopping atom's own step may differ."]}}, {"cell": 3, "doubts": ["Some of these results are doubtful; see the notes after them."], "solution_energy_eV": {"r²SCAN": 1.88, "PBEsol": 1.92, "RPBE": 1.78}, "barrier_eV": {"r²SCAN": 1.04, "PBEsol": 1.18, "RPBE": 0.92}, "top_over_the_element_eV": {"r²SCAN": 2.92, "PBEsol": 3.1, "RPBE": 2.69}, "end_over_start_eV": {"PBEsol": 0.42, "RPBE": 0.37}, "log10_of_the_hop's_rate_per_s": {"100 °C": {"r²SCAN": -1.1, "PBEsol": -3.0, "RPBE": 0.5, "spread": 3.5}, "400 °C": {"r²SCAN": 5.4, "PBEsol": 4.3, "RPBE": 6.3, "spread": 2.0}}, "in_r²SCAN": {"start's_distance_from_the_void_Å": 0.8, "at_the_start": {"neighbours": {"Pd": {"count": 9, "shortest_Å": 2.59, "mean_Å": 2.79}, "Si": {"count": 3, "shortest_Å": 2.33, "mean_Å": 2.56}}, "charge_e": -0.18, "volume_Å³": 15.4, "moment_μB": 0.5, "cell's_moment_μB": 0.7, "moment's_size_in_each_method_μB": {"r²SCAN": 0.5, "PBEsol": 0.0, "RPBE": 0.0}, "atoms_near": "Si 0.21 2.27 -0.47; Si -1.51 0.23 1.90; Pd 1.45 1.18 1.80; Pd 1.31 -1.06 -1.97; Pd -1.75 -1.92 0.68; Pd -2.33 1.34 -0.04; Pd -0.45 1.06 -2.49; Pd 0.37 -1.45 2.40; Si -0.68 -2.39 -1.48; Pd 2.30 1.51 -1.09; Pd 2.49 -1.54 0.59; Pd -2.38 -0.77 -1.77; Pd -0.75 2.99 1.53; Pd 0.53 -3.46 0.25"}, "host_atoms_displaced_over_1_Å_at_the_start": {"Pd": 1}, "rise_in_the_cell's_pressure_on_insertion_GPa": 1.84, "estimated_change_at_a_relaxed_volume_eV": {"solution_energy": -0.1, "barrier": -0.06}, "at_the_top": {"neighbours": {"Pd": {"count": 11, "shortest_Å": 2.59, "mean_Å": 2.95}, "Si": {"count": 3, "shortest_Å": 2.27, "mean_Å": 2.36}}, "charge_e": -0.53, "volume_Å³": 16.4, "moment_μB": 0.0, "atoms_near": "Si -1.96 -1.10 -0.31; Si 1.23 -1.51 1.34; Si -1.18 0.79 -2.00; Pd 0.72 2.33 -0.86; Pd -0.32 -0.16 2.73; Pd 2.73 -0.38 -0.38; Pd 1.89 1.19 1.81; Pd -2.23 1.83 -0.04; Pd 0.98 0.36 -2.75; Pd -0.83 -2.73 0.93; Pd -0.69 -1.92 -2.30; Pd -2.64 -0.18 1.69; Pd -0.46 2.48 1.93; Pd 1.40 -2.87 -0.66"}, "moving_most_across_the_top": "Si, 2.3 Å from the guest", "at_the_end": {"neighbours": {"Pd": {"count": 10, "shortest_Å": 2.72, "mean_Å": 2.93}, "Si": {"count": 3, "shortest_Å": 2.34, "mean_Å": 2.46}}, "charge_e": -0.38, "volume_Å³": 16.8, "moment_μB": 0.0}, "jump_Å": 3.01, "neighbours_left_behind": 7, "other_atoms_that_moved_over_1_Å": ["Pd 2.5", "Si 2.2", "Si 1.8", "Pd 1.5", "Pd 1.5", "Si 1.3", "Pd 1.2", "Pd 1.0", "Pd 1.0", "Si 1.0"], "band": [[0.0, 0.0], [0.4, 0.15], [1.0, 0.35], [1.7, 0.75], [2.1, 0.81], [2.3], [2.3, 0.23], [2.3, 0.14], [2.6, 0.58], [2.8, 0.67], [3.0, 0.6]], "band's_warnings": ["neb_end_point"], "other_bands'_tops_eV": ["0.92", "0.95", "0.97", "1.24", "1.25 (unfinished)"], "moved_with_spin": false, "rise_in_the_cell's_pressure_from_start_to_top_GPa": 0.53}, "notes_on_the_results": {"doubts": ["The motion across the top is chiefly that of other atoms, so the barrier of the hopping atom's own step may differ."]}}, {"cell": 3, "solution_energy_eV": {"r²SCAN": 1.56, "PBEsol": 1.47, "RPBE": 1.44}, "barrier_eV": {"r²SCAN": 0.94, "PBEsol": 0.94, "RPBE": 0.87}, "top_over_the_element_eV": {"r²SCAN": 2.5, "PBEsol": 2.41, "RPBE": 2.31}, "end_over_start_eV": {"r²SCAN": 0.51, "PBEsol": 0.6, "RPBE": 0.54}, "log10_of_the_hop's_rate_per_s": {"100 °C": {"r²SCAN": 0.2, "PBEsol": 0.2, "RPBE": 1.2, "spread": 1.0}, "400 °C": {"r²SCAN": 6.1, "PBEsol": 6.1, "RPBE": 6.6, "spread": 0.5}}, "in_r²SCAN": {"start's_distance_from_the_void_Å": 1.0, "at_the_start": {"neighbours": {"Pd": {"count": 9, "shortest_Å": 2.6, "mean_Å": 2.85}, "Si": {"count": 3, "shortest_Å": 2.34, "mean_Å": 2.44}}, "charge_e": -0.28, "volume_Å³": 15.8, "moment_μB": 0.0}, "host_atoms_displaced_over_1_Å_at_the_start": {"Pd": 4, "Si": 2}, "rise_in_the_cell's_pressure_on_insertion_GPa": 1.38, "estimated_change_at_a_relaxed_volume_eV": {"solution_energy": -0.06, "barrier": -0.05}, "at_the_top": {"neighbours": {"Pd": {"count": 8, "shortest_Å": 2.49, "mean_Å": 2.75}, "Si": {"count": 2, "shortest_Å": 2.27, "mean_Å": 2.28}}, "charge_e": -0.51, "volume_Å³": 16.2, "moment_μB": 0.4, "cell's_moment_μB": 0.6, "moment's_size_in_each_method_μB": {"r²SCAN": 0.4, "PBEsol": 0.0, "RPBE": 0.0}, "atoms_near": "Si 0.35 -1.86 1.25; Si -1.93 0.26 -1.23; Pd -1.89 1.02 1.27; Pd 1.49 2.12 -0.26; Pd 0.53 0.50 -2.51; Pd 2.50 -0.36 0.88; Pd -0.61 -2.18 -1.45; Pd 0.37 0.06 2.75; Pd -2.46 -1.48 0.43; Pd 2.23 -1.67 -1.74; Si 2.02 1.79 2.00; Pd -0.06 2.87 1.83"}, "moving_most_across_the_top": "the guest", "at_the_end": {"neighbours": {"Pd": {"count": 8, "shortest_Å": 2.62, "mean_Å": 2.81}, "Si": {"count": 3, "shortest_Å": 2.31, "mean_Å": 2.35}}, "charge_e": -0.53, "volume_Å³": 16.2, "moment_μB": 0.0}, "jump_Å": 2.42, "neighbours_left_behind": 5, "other_atoms_that_moved_over_1_Å": ["Pd 1.8", "Pd 1.2", "Pd 1.1", "Pd 1.1", "Si 1.0"], "band": [[0.0, 0.0], [0.2, 0.11], [0.4, 0.14], [0.7, 0.57], [0.8, 0.75], [1.2], [1.7], [2.0, 0.71], [2.4, 0.47], [2.5, 0.21], [2.4, 0.15]], "other_bands'_tops_eV": ["0.96", "1.24 (unfinished)", "1.41 (unfinished)", "1.44 (unfinished)", "1.48 (unfinished)"], "moved_with_spin": false, "rise_in_the_cell's_pressure_from_start_to_top_GPa": 0.49}}], "run_times": ["a search for paths on the learned potential PET-MAD-S 1.6 (101 atoms): 6,033 s on 16 vCPUs (AMD EPYC).", "r²SCAN relaxations and elastic bands in our DFT code, for a guest in a void, 13 runs (101 atoms): 55 to 123 s each on one H200.", "searches for saddles and their ends with a learned potential, and not DFT, 6 runs (101 atoms): 115 to 221 s each on one shared H100.", "a search for paths on the learned potential PET-MAD-S 1.6 (101 atoms): 2,714 s on 4 vCPUs (AMD EPYC).", "searches for lower electronic states, and single points in r²SCAN, PBEsol and RPBE, in our DFT code, 8 runs (100 to 101 atoms): 31 to 134 s each on one H200.", "r²SCAN relaxation of an element's crystal in our DFT code (2 atoms): 12 s on 8 vCPUs (AMD EPYC).", "PBEsol relaxation of an element's crystal in our DFT code (2 atoms): 9 s on 8 vCPUs (AMD EPYC).", "RPBE relaxation of an element's crystal in our DFT code (2 atoms): 8 s on 8 vCPUs (AMD EPYC).", "searches for lower electronic states, and single points in r²SCAN, PBEsol and RPBE, in our DFT code (100 atoms): 33 s on one H100."]}